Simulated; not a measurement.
{"series": "Binding of Br⁻, to give M(I) with 1 × bromide, at a net charge of 0", "what_changes": "the element M", "about": "These values are gathered from the members' own records, and the series may have further members that aren't given here. A pair of members is compared in the methods that have both. The methods disagree on it if two put it in opposite orders, each by more than any stated margin, and it's otherwise too close to tell if one is within that margin. Signs are counted likewise. A percentage is null where the mean size is within the margin. Agreement between methods doesn't show that they're right.", "quantities": [{"quantity": "log₁₀ K of binding, with 12 outer waters", "methods_and_checks": ["Single points in def2-TZVPD and SMD water, with any CCSD(T) in a local approximation (DLPNO) and near its basis limit, on B3LYP-D4's structures and vibrations of the lowest forms that a learned potential proposed, at 25 °C. Any CCSD(T) has ωB97M-V's outer waters. All methods share their arrangements, which scatter by about 6 kJ/mol a solute, so small differences between members may be chance. Against 553 binding constants that were measured, or follow from measured constants, ωB97M-V's values with 12 outer waters were 2.5 powers of ten off on average (50% of their mean size), with a mean error of +1.8. The other methods' average misses were: PBE0-D3(BJ) 3.3, r²SCAN-D4 2.9, CCSD(T) 2.5 (on 131). Between like-charged cases that differ only in the ion or the ligand, the 2741 changes were off by 67% of their measured mean size, and 92% of the 1754 of a power of ten or more had the right sign. Within one oxidation state, the 2708 changes were off by 67% of their measured mean size, and 92% of the 1736 of a power of ten or more had the right sign. The check of ωB97M-V, whose marks were 2 powers of ten, 50% and 85%, was missed."], "members": [{"member": "Cu", "note": "[Cu(H₂O)₄]⁺ + Br⁻ ⇌ [CuBr(H₂O)₃] + H₂O.", "ωB97M-V": 4.2, "PBE0-D3(BJ)": 5.0, "r²SCAN-D4": 4.7, "CCSD(T)": 5.4}, {"member": "Ag", "note": "[Ag(H₂O)₄]⁺ + Br⁻ ⇌ [AgBr(H₂O)₃] + H₂O. Its record lists a doubt.", "ωB97M-V": 3.5, "PBE0-D3(BJ)": 4.2, "r²SCAN-D4": 3.9}, {"member": "Au", "note": "[Au(H₂O)₂]⁺ + Br⁻ ⇌ [AuBr(H₂O)] + H₂O.", "ωB97M-V": 10.0, "PBE0-D3(BJ)": 10.4, "r²SCAN-D4": 9.2, "CCSD(T)": 12.3}], "agreement": {"margin": 0.5, "all methods": {"on_each_member's_sign": {"agree": 3, "disagree": 0}, "on_each_pair's_order": {"agree": 3, "disagree": 0}}, "PBE0-D3(BJ) against ωB97M-V": {"on_each_member's_sign": {"agree": 3, "disagree": 0}, "on_each_pair's_order": {"agree": 3, "disagree": 0}, "mean_difference": 0.633, "mean_absolute_difference_as_percent_of_the_mean_size": 10.7, "mean_absolute_difference_in_changes_between_members_as_percent_of_their_mean_size": 6.2}, "r²SCAN-D4 against ωB97M-V": {"on_each_member's_sign": {"agree": 3, "disagree": 0}, "on_each_pair's_order": {"agree": 3, "disagree": 0}, "mean_difference": 0.0333, "mean_absolute_difference_as_percent_of_the_mean_size": 9.6, "mean_absolute_difference_in_changes_between_members_as_percent_of_their_mean_size": 20.0}, "CCSD(T) against ωB97M-V": {"on_each_member's_sign": {"agree": 2, "disagree": 0}, "on_each_pair's_order": {"agree": 1, "disagree": 0}, "mean_difference": 1.75, "mean_absolute_difference_as_percent_of_the_mean_size": 24.6, "mean_absolute_difference_in_changes_between_members_as_percent_of_their_mean_size": 19.0}}}, {"quantity": "log₁₀ K of binding, with no outer waters", "methods_and_checks": ["Single points in def2-TZVPD and SMD water, with any CCSD(T) in a local approximation (DLPNO) and near its basis limit, on B3LYP-D4's structures and vibrations of the lowest forms that a learned potential proposed, at 25 °C. Each species' form was chosen by ωB97M-V, allowing for outer waters, and so needn't be its lowest without them, or in another method. Against 553 binding constants that were measured, or follow from measured constants, ωB97M-V's values with no outer waters were 9.3 powers of ten off on average (185% of their mean size), with a mean error of +9.3. The other methods' average misses were: PBE0-D3(BJ) 10.0, r²SCAN-D4 10.1, LC-ωPBE-D3(BJ) 10.4, CCSD(T) 9.1 (on 188). Between like-charged cases that differ only in the ion or the ligand, the 2741 changes were off by 121% of their measured mean size, and 93% of the 1754 of a power of ten or more had the right sign. Within one oxidation state, the 2708 changes were off by 120% of their measured mean size, and 93% of the 1736 of a power of ten or more had the right sign. The check of ωB97M-V, whose marks were 2 powers of ten, 50% and 85%, was missed."], "members": [{"member": "Cu", "note": "[Cu(H₂O)₄]⁺ + Br⁻ ⇌ [CuBr(H₂O)₃] + H₂O.", "ωB97M-V": 9.8, "PBE0-D3(BJ)": 10.6, "r²SCAN-D4": 11.2, "LC-ωPBE-D3(BJ)": 10.5, "CCSD(T)": 11.0}, {"member": "Ag", "note": "[Ag(H₂O)₅]⁺ + Br⁻ ⇌ [AgBr(H₂O)₂] + 3 H₂O. Its record lists a doubt.", "ωB97M-V": 12.9, "PBE0-D3(BJ)": 14.6, "r²SCAN-D4": 13.6, "LC-ωPBE-D3(BJ)": 14.4, "CCSD(T)": 15.9}, {"member": "Au", "note": "[Au(H₂O)₂]⁺ + Br⁻ ⇌ [AuBr(H₂O)] + H₂O.", "ωB97M-V": 18.5, "PBE0-D3(BJ)": 20.0, "r²SCAN-D4": 19.6, "LC-ωPBE-D3(BJ)": 18.8, "CCSD(T)": 20.8}], "agreement": {"margin": 0.5, "all methods": {"on_each_member's_sign": {"agree": 3, "disagree": 0}, "on_each_pair's_order": {"agree": 3, "disagree": 0}}, "PBE0-D3(BJ) against ωB97M-V": {"on_each_member's_sign": {"agree": 3, "disagree": 0}, "on_each_pair's_order": {"agree": 3, "disagree": 0}, "mean_difference": 1.33, "mean_absolute_difference_as_percent_of_the_mean_size": 9.7, "mean_absolute_difference_in_changes_between_members_as_percent_of_their_mean_size": 10.3}, "r²SCAN-D4 against ωB97M-V": {"on_each_member's_sign": {"agree": 3, "disagree": 0}, "on_each_pair's_order": {"agree": 3, "disagree": 0}, "mean_difference": 1.07, "mean_absolute_difference_as_percent_of_the_mean_size": 7.8, "mean_absolute_difference_in_changes_between_members_as_percent_of_their_mean_size": 8.0}, "LC-ωPBE-D3(BJ) against ωB97M-V": {"on_each_member's_sign": {"agree": 3, "disagree": 0}, "on_each_pair's_order": {"agree": 3, "disagree": 0}, "mean_difference": 0.833, "mean_absolute_difference_as_percent_of_the_mean_size": 6.1, "mean_absolute_difference_in_changes_between_members_as_percent_of_their_mean_size": 13.8}, "CCSD(T) against ωB97M-V": {"on_each_member's_sign": {"agree": 3, "disagree": 0}, "on_each_pair's_order": {"agree": 3, "disagree": 0}, "mean_difference": 2.17, "mean_absolute_difference_as_percent_of_the_mean_size": 15.8, "mean_absolute_difference_in_changes_between_members_as_percent_of_their_mean_size": 20.7}}}, {"quantity": "the product's shortest bond from the centre to that ligand, in Å", "methods_and_checks": ["B3LYP-D4 in C-PCM water, with no outer waters. Each species' form was chosen by ωB97M-V, allowing for outer waters, and so needn't be its lowest without them, or in another method."], "members": [{"member": "Cu", "note": "In [CuBr(H₂O)₃].", "B3LYP-D4": 2.358}, {"member": "Ag", "note": "In [AgBr(H₂O)₂].", "B3LYP-D4": 2.515}, {"member": "Au", "note": "In [AuBr(H₂O)].", "B3LYP-D4": 2.405}]}]}